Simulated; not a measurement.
{"material": "amorphous SiO₂/largely crystalline HfO₂ with an oxide layer of 75% Ca and 25% La", "family": "dipole layers between amorphous silica and largely crystalline hafnia", "design": {"dopant": "La", "codopant": "Ca", "share": 75}, "added_cations_1e14_per_cm2": {"Ca": 5.44, "La": 1.81}, "method": "Learned potentials made this structure. NEP89 quenched the two films, and PET-MAD relaxed them, and then, with every mass set to 25 u, melted the middle of the stack at 5000 K, held it at 3200 K for 4.5 ps, cooled it to 1400 K in 9 ps and then to 100 K, and relaxed it. r²SCAN at 500 eV (PAW, Γ point, dipole correction) then relaxed it for up to 12 steps, towards 0.12 eV/Å. Atoms tagged 0 stayed where the potentials put them, and those tagged 2 moved as one body. The undoped stacks' and crystalline oxides' values were calculated beforehand in the DFT code, with the same PAW files. A threshold shift is the vacuum step of a blank, which is the same stack with a layer of HfO₂, less this stack's.", "check_against_measurements": "This method missed its check: for six elements, differences between mean shifts were 0.32 V off, where 0.25 was allowed and predicting no change gives 0.44. That supports a large change's direction, and not its size. The other quantities are unchecked. No measured shift was compared for Ca.", "limits": "There is no silicon channel, gate metal or fixed charge, and the layer was put at the interface by hand. The potentials have no explicit long-range electrostatics. PET-MAD's energies favour large dipoles more than r²SCAN's do, so it probably exaggerates differences between layers. The slab's free faces can set its gap. The melt's height is fixed by an assumed volume for each oxide, which the added thickness mostly repeats.", "note": "This is one small glass. Its step scatters from glass to glass by 0.6 to 1.2 V, depending on the layer, so only the mean of many is a prediction. A state's shares are as the DFT code divides it among the atoms, and another division would give other shares.", "zero_of_the_shifts": "The blank only adds HfO₂ to HfO₂, which should shift nothing, yet its vacuum step lies 0.26 ± 0.05 V from that of the stack with no layer, for an unknown cause. So the zero of these shifts is unsure by about that much, and those from the blank were mostly more negative than the measured ones.", "threshold_shift_of_all_cells_V": {"mean": -0.811, "standard_error": 0.077, "cells": 128, "mean_from_the_stack_with_no_layer": -0.547}, "r2SCAN": {"vacuum_step_hafnia_less_silica_eV": 0.758, "slab_gap_eV": 3.425, "highest_filled_state_shares": {"O": 0.95, "Si": 0.0, "Hf": 0.05, "La": 0.0, "Ca": 0.0}, "lowest_empty_state_shares": {"O": 0.69, "Si": 0.21, "Hf": 0.01, "La": 0.02, "Ca": 0.06}, "threshold_shift_V": -2.447, "largest_force_left_eV_per_angstrom": 0.1, "dopants": {"Ca": {"effective_coordination_number": 4.57, "oxygen_bond_angstrom": 2.333, "share_of_its_oxygens_on_Si": 0.33, "share_of_its_oxygens_on_Hf": 0.7}, "La": {"effective_coordination_number": 5.37, "oxygen_bond_angstrom": 2.416, "share_of_its_oxygens_on_Si": 0.36, "share_of_its_oxygens_on_Hf": 0.73}}, "Si_O_Si_bridges": 43, "oxygens_on_one_Si": 10, "O_O_bonds": 0}, "structure_from_the_learned_potentials": {"cell_angstrom": [10.5, 10.5, 29.0], "elements": "O O O O O O O O O Si O O Si Si O Si Si Si O O O O O O O Si O O O O O Si O O O O O O O O O O Si Si Si O Si O O O Si O O O Si Si O O Si Si Si O Si O Si Si O O Si O Si Si O Hf O O O O O O O Hf Hf O O O Hf Hf O Hf O O O Hf Hf O Hf O O O Hf O O O O O O Hf O O O O Hf O O Hf O Hf Hf O O O O Hf O Hf O O O O O Hf O Hf Hf O Hf Hf O Hf O Hf O O O O O La Ca O O Ca O O Ca La O Ca O Ca Ca", "tags": "10010001001010111010110111011000110111100011001000000010111011111011000022212112122111212112221111111212121121222111112212211211122222122122212211111111111111111", "positions_angstrom": [[2.556, 2.594, 10.222], [7.977, 2.748, 6.941], [0.426, 9.484, 7.523], [6.27, 8.631, 15.668], [2.584, 2.646, 5.814], [4.185, 0.449, 6.275], [9.515, 9.741, 5.337], [1.631, 5.773, 9.938], [2.039, 4.202, 7.84], [7.746, 1.691, 8.137], [0.24, 9.607, 12.323], [6.371, 1.012, 7.68], [2.605, 1.119, 9.552], [0.568, 9.525, 5.897], [4.737, 3.864, 10.732], [5.27, 5.052, 9.762], [1.852, 5.823, 11.515], [9.56, 9.828, 8.311], [6.383, 10.208, 10.462], [1.297, 8.131, 5.4], [8.7, 6.024, 10.218], [4.14, 0.633, 9.69], [8.597, 4.931, 5.7], [8.855, 8.027, 11.825], [7.568, 1.988, 9.749], [3.386, 3.239, 11.441], [0.085, 3.268, 6.312], [0.365, 6.274, 12.073], [5.499, 6.244, 10.866], [8.351, 9.051, 7.556], [9.152, 0.88, 8.141], [5.559, 10.349, 6.933], [4.181, 10.153, 19.238], [3.0, 6.893, 11.965], [2.138, 6.81, 7.575], [1.754, 0.162, 10.549], [9.756, 9.332, 9.803], [6.545, 1.884, 12.152], [2.382, 4.391, 12.077], [9.245, 4.48, 8.283], [2.243, 1.184, 7.966], [7.773, 6.522, 7.651], [9.197, 6.393, 11.722], [6.292, 7.32, 16.608], [9.147, 3.828, 6.775], [1.614, 5.299, 5.517], [5.454, 2.152, 13.363], [8.038, 7.598, 5.314], [1.598, 0.23, 5.564], [6.657, 4.666, 8.91], [1.607, 3.85, 6.322], [4.051, 5.562, 8.833], [10.165, 6.702, 6.68], [6.602, 9.758, 5.793], [7.206, 1.006, 10.992], [1.216, 6.734, 6.24], [2.542, 9.892, 13.197], [3.979, 2.293, 12.604], [5.009, 9.786, 9.703], [2.69, 1.112, 6.396], [4.565, 7.41, 11.625], [5.425, 7.646, 12.939], [9.482, 9.463, 11.349], [4.348, 8.603, 10.564], [1.554, 0.18, 12.216], [8.066, 5.465, 8.831], [5.735, 3.492, 14.199], [8.464, 0.185, 11.709], [8.619, 6.443, 6.278], [5.19, 9.317, 8.165], [2.451, 5.576, 8.588], [8.099, 9.102, 5.944], [5.548, 3.952, 21.869], [4.078, 7.453, 23.256], [2.782, 2.206, 23.631], [3.804, 2.373, 19.447], [5.225, 9.203, 23.682], [6.914, 5.64, 19.982], [9.431, 8.778, 19.608], [8.078, 3.954, 21.679], [9.622, 0.094, 17.816], [6.664, 5.703, 22.16], [1.414, 2.206, 22.156], [0.982, 4.148, 17.997], [5.354, 1.923, 16.995], [2.198, 3.356, 15.289], [1.415, 9.205, 22.154], [9.153, 6.189, 16.383], [10.476, 2.203, 23.683], [5.322, 1.262, 18.936], [2.432, 7.716, 18.346], [2.783, 9.208, 23.629], [2.782, 5.709, 23.63], [4.078, 0.453, 23.259], [8.386, 0.406, 19.431], [1.369, 2.26, 20.022], [2.452, 3.96, 19.377], [9.315, 8.04, 15.06], [1.68, 5.763, 20.073], [5.416, 0.837, 14.284], [3.08, 8.228, 16.626], [2.828, 7.455, 21.672], [4.17, 9.913, 16.289], [5.223, 5.702, 23.681], [4.914, 7.296, 17.431], [8.032, 5.706, 23.635], [9.108, 2.318, 19.302], [6.089, 0.191, 16.136], [0.298, 3.955, 21.87], [6.948, 0.174, 18.006], [0.299, 7.455, 21.869], [10.476, 9.204, 23.682], [9.329, 7.454, 23.262], [6.744, 9.057, 20.076], [6.763, 1.993, 20.045], [1.9, 4.928, 16.378], [9.51, 6.015, 19.745], [9.896, 9.983, 16.01], [4.077, 3.952, 23.26], [8.078, 0.454, 21.677], [1.404, 9.228, 15.798], [8.034, 2.206, 23.636], [8.079, 7.453, 21.677], [8.49, 4.312, 19.51], [3.494, 4.604, 17.684], [6.665, 2.205, 22.161], [1.475, 9.278, 20.062], [6.654, 6.052, 15.623], [0.009, 7.017, 17.47], [2.828, 0.455, 21.673], [5.55, 0.455, 21.869], [9.331, 0.453, 23.26], [0.299, 0.454, 21.865], [1.413, 5.706, 22.156], [0.628, 7.445, 19.35], [5.225, 2.203, 23.686], [6.666, 9.204, 22.159], [2.371, 0.53, 19.466], [5.552, 7.453, 21.868], [9.328, 3.954, 23.263], [8.034, 9.207, 23.634], [7.934, 7.497, 19.595], [2.825, 3.955, 21.675], [10.475, 5.705, 23.684], [1.199, 1.638, 12.723], [2.606, 6.676, 15.444], [10.482, 5.078, 15.391], [2.614, 0.928, 15.284], [5.484, 4.118, 16.586], [2.002, 0.909, 17.596], [7.626, 7.413, 17.549], [0.1, 2.163, 17.621], [0.109, 1.221, 15.407], [8.002, 0.025, 15.239], [0.305, 3.12, 14.071], [7.467, 8.823, 13.78], [8.348, 4.651, 17.534], [6.287, 5.472, 13.406], [8.39, 5.666, 12.856], [4.267, 7.945, 19.744], [1.252, 7.954, 13.948]]}, "structure_after_r2SCAN": {"cell_angstrom": [10.5, 10.5, 29.0], "elements": "O O O O O O O O O Si O O Si Si O Si Si Si O O O O O O O Si O O O O O Si O O O O O O O O O O Si Si Si O Si O O O Si O O O Si Si O O Si Si Si O Si O Si Si O O Si O Si Si O Hf O O O O O O O Hf Hf O O O Hf Hf O Hf O O O Hf Hf O Hf O O O Hf O O O O O O Hf O O O O Hf O O Hf O Hf Hf O O O O Hf O Hf O O O O O Hf O Hf Hf O Hf Hf O Hf O Hf O O O O O La Ca O O Ca O O Ca La O Ca O Ca Ca", "tags": "10010001001010111010110111011000110111100011001000000010111011111011000022212112122111212112221111111212121121222111112212211211122222122122212211111111111111111", "positions_angstrom": [[2.55, 2.644, 10.172], [7.977, 2.748, 6.941], [0.426, 9.484, 7.523], [6.111, 8.701, 15.624], [2.584, 2.646, 5.814], [4.185, 0.449, 6.275], [9.515, 9.741, 5.337], [1.596, 5.777, 9.91], [2.039, 4.202, 7.84], [7.746, 1.691, 8.137], [0.21, 9.656, 12.296], [6.371, 1.012, 7.68], [2.605, 1.15, 9.556], [0.568, 9.525, 5.897], [4.732, 3.88, 10.729], [5.272, 5.066, 9.768], [1.814, 5.856, 11.492], [9.56, 9.828, 8.311], [6.382, 10.234, 10.433], [1.297, 8.131, 5.4], [8.69, 6.048, 10.203], [4.143, 0.666, 9.664], [8.597, 4.931, 5.7], [8.816, 8.062, 11.807], [7.562, 2.018, 9.732], [3.357, 3.274, 11.416], [0.085, 3.268, 6.312], [0.327, 6.311, 12.038], [5.48, 6.281, 10.841], [8.351, 9.051, 7.556], [9.152, 0.88, 8.141], [5.559, 10.349, 6.933], [3.986, 10.244, 19.202], [2.964, 6.932, 11.898], [2.138, 6.81, 7.575], [1.749, 0.205, 10.545], [9.75, 9.334, 9.798], [6.513, 1.923, 12.122], [2.366, 4.433, 12.04], [9.245, 4.48, 8.283], [2.243, 1.184, 7.966], [7.773, 6.522, 7.651], [9.158, 6.432, 11.718], [6.137, 7.386, 16.558], [9.147, 3.828, 6.775], [1.614, 5.299, 5.517], [5.391, 2.173, 13.321], [8.038, 7.598, 5.314], [1.598, 0.23, 5.564], [6.657, 4.666, 8.91], [1.607, 3.85, 6.322], [4.051, 5.562, 8.833], [10.165, 6.702, 6.68], [6.602, 9.758, 5.793], [7.184, 1.041, 10.979], [1.216, 6.734, 6.24], [2.492, 9.957, 13.202], [3.926, 2.292, 12.549], [4.999, 9.813, 9.7], [2.69, 1.112, 6.396], [4.527, 7.436, 11.603], [5.369, 7.659, 12.924], [9.451, 9.494, 11.342], [4.327, 8.635, 10.546], [1.517, 0.243, 12.216], [8.066, 5.465, 8.831], [5.653, 3.518, 14.145], [8.45, 0.232, 11.672], [8.619, 6.443, 6.278], [5.19, 9.317, 8.165], [2.451, 5.576, 8.588], [8.099, 9.102, 5.944], [5.344, 4.072, 21.821], [3.874, 7.572, 23.209], [2.579, 2.325, 23.584], [3.616, 2.475, 19.368], [5.021, 9.322, 23.634], [6.702, 5.752, 19.926], [9.24, 8.87, 19.542], [7.874, 4.073, 21.631], [9.435, 0.196, 17.784], [6.461, 5.822, 22.112], [1.21, 2.325, 22.109], [0.81, 4.23, 17.945], [5.124, 1.988, 16.898], [2.07, 3.466, 15.23], [1.211, 9.324, 22.106], [8.987, 6.227, 16.351], [10.272, 2.322, 23.635], [5.12, 1.349, 18.869], [2.248, 7.822, 18.303], [2.58, 9.326, 23.581], [2.578, 5.828, 23.583], [3.874, 0.572, 23.211], [8.183, 0.487, 19.402], [1.181, 2.369, 19.97], [2.265, 4.061, 19.341], [9.198, 8.102, 15.012], [1.488, 5.87, 20.02], [5.341, 0.85, 14.214], [2.927, 8.295, 16.592], [2.624, 7.574, 21.624], [4.027, 9.977, 16.274], [5.019, 5.821, 23.634], [4.751, 7.342, 17.364], [7.829, 5.825, 23.588], [8.896, 2.408, 19.287], [5.942, 0.253, 16.098], [0.094, 4.074, 21.822], [6.767, 0.294, 17.947], [0.095, 7.574, 21.821], [10.273, 9.324, 23.634], [9.125, 7.573, 23.214], [6.578, 9.196, 20.013], [6.534, 2.104, 19.987], [1.727, 5.014, 16.341], [9.303, 6.112, 19.701], [9.763, 10.074, 15.999], [3.873, 4.071, 23.212], [7.874, 0.573, 21.63], [1.259, 9.314, 15.778], [7.831, 2.325, 23.589], [7.876, 7.572, 21.63], [8.278, 4.41, 19.492], [3.312, 4.721, 17.648], [6.462, 2.324, 22.114], [1.276, 9.391, 20.01], [6.512, 6.125, 15.566], [-0.158, 7.056, 17.427], [2.624, 0.574, 21.625], [5.346, 0.574, 21.822], [9.127, 0.572, 23.213], [0.096, 0.573, 21.818], [1.21, 5.825, 22.108], [0.444, 7.546, 19.313], [5.021, 2.322, 23.639], [6.462, 9.323, 22.111], [2.186, 0.629, 19.437], [5.348, 7.572, 21.821], [9.124, 4.073, 23.216], [7.83, 9.326, 23.587], [7.74, 7.6, 19.56], [2.622, 4.074, 21.628], [10.272, 5.824, 23.636], [1.118, 1.704, 12.679], [2.423, 6.763, 15.392], [10.298, 5.098, 15.36], [2.488, 1.032, 15.335], [5.285, 4.191, 16.564], [1.799, 1.007, 17.562], [7.465, 7.482, 17.5], [-0.119, 2.272, 17.62], [-0.042, 1.305, 15.374], [7.877, 0.068, 15.219], [0.153, 3.158, 14.057], [7.375, 8.867, 13.776], [8.158, 4.713, 17.498], [6.232, 5.493, 13.393], [8.34, 5.697, 12.832], [4.066, 8.032, 19.71], [1.121, 8.047, 13.949]]}, "run_times": ["melt and quench of 2 cells with the learned potential PET-MAD, 64 runs (161 atoms): 1,942 to 5,912 s each on 4 vCPUs (AMD EPYC, Intel Xeon).", "r²SCAN relaxation, 128 runs (161 atoms): 113 to 760 s each on 16 vCPUs (AMD EPYC, Intel Xeon).", "HSE06 single point, 4 runs (161 atoms): 579 to 783 s each on 16 vCPUs (AMD EPYC, Intel Xeon)."]}